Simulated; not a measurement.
{"step": "AlH(dmap)* → Al(dmap)* + H*", "abbreviations": {"dmap": "1-dimethylamino-2-propoxide, C5H12NO"}, "face": "η₂-CuAl(001)", "about": "Part of a network of reactions for the thermal atomic layer deposition of CuAl on itself. The slab was cut from the crystal at rev-vdW-DF2's lattice (a = 12.064, b = 4.085, c = 6.914 Å), and is 11.3 Å thick, with its lowest 70% of atoms held and Al and Cu outermost. That cell is monoclinic, with β = 124.9°. In rev-vdW-DF2 it had the lowest surface energy of 43 endings of 6 low-index faces that aren't polar, each in its smallest cell, at chemical potentials midway between those of the film's equilibria with its two neighbouring solids. In rev-vdW-DF2's tests of this slab with Cl, CO and an adatom, a finer k-mesh than the energies' moved an energy of adsorption by up to 0.02 eV (1.6%), a wider cell (where the site was the same) by 0.01 eV (1.1%), and more held layers by 0.05 eV (3.6%), where the percentages are of those energies' mean size. The film is taken to be this form of the crystal, though it may grow in another, or be amorphous.", "method": "Plane-wave PAW DFT in our DFT code. rev-vdW-DF2 made the structures and vibrations, from starts that learned potentials proposed, and r²SCAN+rVV10, optB88-vdW and RPBE are single points on those structures. optB88-vdW is close kin to rev-vdW-DF2, so their agreement shows little, and RPBE has no dispersion, so it binds large fragments too weakly. A star marks what is adsorbed. Each fragment is alone in its cell on a clean face, where a film that grows is crowded and rough. Energies are electronic, with no zero-point energy unless they say so. The slab is Al60Cu55, with its lowest 80 atoms held, in a cell of 1.23 nm² by 30 Å, with a dipole correction. Its k-mesh is 2×2 shifted for structures and 3×3 shifted for energies, which are extrapolated from a Gaussian smearing of 0.2 eV. Each energy had a search for lower electronic states. rev-vdW-DF2's also tested for a magnet, and the other methods have spin only where it found one. Wavenumbers are with the slab held still, so by the reduced mass the stretch of a bond to one of its atoms is too low, by up to about half where that atom is much the lighter. Reactants and products are each at their lowest found, and apart, from runs that aren't among those timed here. Atoms count as bonded within 1.22 times the sum of their covalent radii plus 0.1 Å, and hollows of different stacking aren't told apart.", "search": "The learned potential PET-MAD began 18 scans and 40 guesses with the bonds half made, and refined the lowest, which it also tried at 24 other places. Another learned potential climbed from 32 copies of the lowest tops. DFT tried 3 of the lowest paths, and a lower one may exist. Moves between sites and conformers are taken to be faster than the step. One calculator jumped between all these structures, which is the likely cause of any warning on its trajectory's energy.", "known_errors": ["Against 15 barriers of small molecules on Ru, Rh, Ir and NiAl, derived from measurements (three are those of functionals that match molecular beams, one of them RPBE), the mean absolute error was 0.41 eV (46% of the mean size) in rev-vdW-DF2, 0.50 (55%) in r²SCAN+rVV10, 0.35 (39%) in optB88-vdW and 0.16 (18%) in RPBE. On average rev-vdW-DF2 put the 7 from the gas 0.56 eV (77%) too low, the 5 splittings on the surface 0.29 eV (31%) too low and the 3 recombinations 0.28 eV (22%) too high. In rev-vdW-DF2, 29 differences between them of over 0.2 eV (0.87 on average) were 58% off, and 86% had the right sign. So rev-vdW-DF2 missed our pass mark (0.2 eV and 25%, with differences under 50% off and 85% right in sign). RPBE met it. Trends between faces are barely tested. No measured case had a halogen, a precursor or a large ligand, or was on Mo or a silicide.", "In all 26 whole reactions that were checked against tabulated enthalpies (of metal halides, carbonyls and RuO₄), all four methods put the way from the gaseous precursor to the film too far uphill, by a mean 1.6 to 1.9 eV a molecule (47% to 57% of the mean size). Their spread doesn't show this error, and how it's shared among the steps is unknown.", "A random 162 steps were searched again on PET-MAD alone, about three times as hard and from another seed. In rev-vdW-DF2 its top was over 0.1 eV lower (about 14% of a typical barrier) in 24, and that much higher in 11. Only 10 of the lower ones were converged saddles that lead to the products, and those were at most 0.5 eV lower.", "As a test of the program alone, VASP made r²SCAN+rVV10 single points on the same structures for 1099 steps of smaller fragments without spin. Its barriers differed from our DFT code's by a mean 0.004 eV (0.6% of their mean size), and by at most 0.03."], "outcome": "The top is a saddle that was converged on DFT's forces, with a negative curvature along its mode. DFT relaxations from its two sides gave the structures before and after it. Those could stop at 0.05 eV/Å, so either may be a shelf and no true minimum.", "top_above_the_reactants_eV": {"rev-vdW-DF2": 0.67, "r²SCAN+rVV10": 0.7, "optB88-vdW": 0.71, "RPBE": 0.64, "range": "0.07 eV, 10% of their mean size (0.04 eV without RPBE)"}, "reaction_energy_eV": {"rev-vdW-DF2": 0.29, "r²SCAN+rVV10": 0.36, "optB88-vdW": 0.26, "RPBE": 0.2, "range": "0.16 eV, 58% of their mean size (0.10 eV without RPBE)", "signs": "agree"}, "rates": {"about": "By transition-state theory, at kT/h over the highest in free energy of the top and the two sides, with no tunnelling, diffusion or count of equivalent paths. Where two fragments meet, a constant is per site, and is to be multiplied by both coverages. The adsorbate's atoms vibrate harmonically on a rigid slab, with imaginary modes and those under 50 cm⁻¹ raised to that, which understates the entropy of what is loosely bound.", "°C": [200, 300, 400], "forward": {"rev-vdW-DF2_zero_point_change_to_the_top_eV": -0.06, "rev-vdW-DF2_prefactor_over_the_top_at_300_°C_per_s": "8.1e+12", "log10_rate_constant_per_s": {"rev-vdW-DF2": [6.4, 7.6, 8.4], "r²SCAN+rVV10": [6.0, 7.3, 8.2], "optB88-vdW": [5.9, 7.2, 8.1], "RPBE": [6.7, 7.9, 8.7], "range": [0.8, 0.7, 0.6], "range_without_RPBE": [0.5, 0.4, 0.3]}}, "backward": {"rev-vdW-DF2_zero_point_change_to_the_top_eV": -0.04, "rev-vdW-DF2_prefactor_over_the_top_at_300_°C_per_s": "5.4e+12", "log10_rate_constant_per_s": {"rev-vdW-DF2": [9.0, 9.7, 10.2], "r²SCAN+rVV10": [9.4, 10.0, 10.5], "optB88-vdW": [8.2, 9.1, 9.6], "RPBE": [8.4, 9.2, 9.8], "range": [1.2, 0.9, 0.9], "range_without_RPBE": [1.2, 0.9, 0.9]}}}, "in_rev-vdW-DF2": {"apart": {"AlH(dmap)*": "Al to 3 Al and 2 Cu; O to 1 Al; H to 1 Al", "Al(dmap)*": "Al to 3 Al and 2 Cu; O to 1 Al", "H*": "H to 1 Al"}, "along_the_path": {"before": {"eV_against_the_top_on_the_structures_mesh": -0.14, "parting_Al1–H21_Å": 1.89, "bonded": "Al to 3 Al and 2 Cu; O to 1 Al; H to 1 Cu"}, "top": {"eV_against_the_top_on_the_structures_mesh": 0.0, "parting_Al1–H21_Å": 2.62, "bonded": "Al to 3 Al and 2 Cu; O to 1 Al; H to 1 Cu"}, "after": {"eV_against_the_top_on_the_structures_mesh": -0.05, "parting_Al1–H21_Å": 3.05, "bonded": "Al to 3 Al and 2 Cu; O to 1 Al; H to 1 Al and 1 Cu"}}, "at_the_top": {"bonds_to_the_slab_Å": {"Al1–Cu(s)": [2.46, 2.65], "Al1–Al(s)": [2.59, 2.6, 2.99], "O8–Al(s)": [1.9], "H21–Cu(s)": [1.58]}, "own_bonds_Å": {"C2–C6": 1.52, "Al1–O8": 1.87, "C6–O8": 1.44, "C6–C9": 1.53, "Al1–N12": 2.07, "C9–N12": 1.49, "N12–C13": 1.49, "N12–C17": 1.49}, "bader_charge_e": "not given, as its basins were doubtful", "work_function_eV": {"clean": 4.09, "with_it": 2.56}, "d_band_centre_of_the_bonded_atoms_when_clean_eV": -3.59, "largest_move_of_a_slab_atom_Å": 0.32, "wavenumbers_cm-1": "378i 44 62 85 129 141 158 166 177 237 245 251 265 301 309 361 412 414 444 483 496 531 605 820 852 903 924 980 996 1053 1070 1083 1114 1163 1173 1228 1261 1289 1317 1350 1360 1388 1410 1422 1424 1430 1442 1444 1445 1454 1525 2870 2914 2923 2931 2938 2992 3008 3009 3012 3015 3039 3047", "structure_Å": "Al1 0.00 0.00 1.47; C2 1.77 3.12 3.53; H3 1.58 3.48 4.56; H4 1.77 3.99 2.86; H5 2.77 2.66 3.49; C6 0.71 2.13 3.11; H7 -0.28 2.64 3.05; O8 1.00 1.55 1.83; C9 0.64 0.93 4.07; H10 1.65 0.50 4.13; H11 0.32 1.23 5.08; N12 -0.26 -0.12 3.52; C13 -1.68 0.17 3.88; H14 -1.96 1.17 3.53; H15 -2.33 -0.56 3.37; H16 -1.81 0.09 4.97; C17 0.11 -1.46 4.04; H18 0.02 -1.48 5.14; H19 1.14 -1.70 3.74; H20 -0.57 -2.21 3.59; H21 -1.78 -1.92 1.48; Cu(s) 0.12 0.19 -1.17; Al(s) 1.37 2.29 0.12; Cu(s) -1.01 -1.78 0.11; Al(s) -2.09 0.71 0.12; Al(s) 1.60 -1.56 0.15"}}, "run_times": ["a search for a fragment's poses with the learned potential PET-MAD (136 atoms): 1,729 s on 16 vCPUs (Intel Xeon).", "a search for a step's saddles with the learned potential PET-MAD (136 atoms): 2,052 s on 16 vCPUs (AMD EPYC).", "rev-vdW-DF2 search for a saddle and its ends in our DFT code, with the learned potential PET-MAD choosing the steps (136 atoms): 2,010 s on 16 vCPUs (Intel Xeon).", "rev-vdW-DF2 relaxation of a slab in our DFT code (115 atoms): 109 s on 16 vCPUs (Intel Xeon).", "rev-vdW-DF2 single point on a slab in our DFT code, with a search for lower electronic states, 3 runs (115 to 136 atoms): 36 to 913 s each on 16 vCPUs (AMD EPYC, Intel Xeon).", "r²SCAN+rVV10 single point on a slab in our DFT code, with a search for lower electronic states, 2 runs (115 to 136 atoms): 228 to 326 s each on 16 vCPUs (AMD EPYC).", "optB88-vdW single point on a slab in our DFT code, with a search for lower electronic states, 2 runs (115 to 136 atoms): 135 to 154 s each on 16 vCPUs (Intel Xeon).", "RPBE single point on a slab in our DFT code, with a search for lower electronic states, 2 runs (115 to 136 atoms): 85 to 105 s each on 16 vCPUs (AMD EPYC, Intel Xeon).", "searches for saddles and their ends with a learned potential, and not DFT (136 atoms): 38 s on one shared H100.", "rev-vdW-DF2 force constants of an adsorbate by finite differences in our DFT code, 4 runs (136 atoms): 862 to 1,556 s each on 16 vCPUs (AMD EPYC, Intel Xeon)."]}